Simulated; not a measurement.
{"formula": "PtAgAu2", "space_group": "P4/mmm", "property": "Bader charges", "method": {"name": "r²SCAN, with Bader's analysis of the density", "program": "our DFT code", "known_error": "In our tests on over 100 crystals, our DFT code's and VASP's mean charges of an element differed by 0.01 e in the median, and by about 0.3 e at most, in perchlorates, where our DFT code's match a calculation with all the electrons."}, "notes": ["A Bader charge is not an oxidation state: in a salt it's usually smaller, and in an alloy it also counts how the atoms share the space.", "Our own script averages the atoms' charges, and gives any maximum of the density on a bond between two like atoms of a non-metal or metalloid to those atoms.", "Electrons between the atoms, as in an electride, count as an atom's unless the density has a maximum there.", "The values leave out spin–orbit coupling."], "values": {"mean_charges_e": {"Pt": -0.2, "Ag": 0.34, "Au": -0.07}, "mean_basin_volumes_Å3": {"Pt": 17.9, "Ag": 14.5, "Au": 17.4}}, "structure": {"cell": {"a": 4.132, "c": 3.936}, "sites": [["Pt", "1a", 0, 0, 0], ["Ag", "1c", 0.5, 0.5, 0], ["Au", "2e", 0, 0.5, 0.5]], "relaxed_in": "r²SCAN", "starting_structure": "a calculated one from the Alexandria database"}, "ground_state": {"method": "r²SCAN", "program": "our DFT code", "energy_above_hull_meV_per_atom": 25, "magnetic_order": "none"}, "run_times": {"this_property": ["Our DFT code, r²SCAN single point with Bader charges (4 atoms, 3,168 k-points): 38 s on 4 vCPUs (Intel Xeon)."]}}